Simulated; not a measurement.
{"formula": "ZnCr2S4", "space_group": "Fd-3m", "property": "the elastic constants, and the bulk, shear and Young's moduli", "method": {"name": "small strains, starting from the crystal as relaxed in PBEsol", "program": "our DFT code", "run_in": "PBEsol", "as_run": ["Our DFT code strained the relaxed crystal, in PBEsol."], "in_general": "The cell is strained slightly along each independent direction, its atoms are relaxed, and the elastic constants are read from the stresses, in the ground state's own method and magnetic order. The moduli are Hill's means for a dense polycrystal at 0 K. They say how a perfect crystal gives at first, and nothing of when it yields or breaks. Our DFT code, VASP or ABINIT gives the forces and stresses, and our own scripts fit the constants to them. Outside our DFT code they also relax the atoms, and they correct VASP's stress for its cutoff."}, "notes": ["Our DFT code strained the relaxed crystal, in PBEsol."], "values": {"bulk_modulus_in_GPa": 97, "shear_modulus_in_GPa": 39, "Young's_modulus_in_GPa": 104}, "structure": {"origin_choice": 2, "cell": {"a": 9.85}, "sites": [["Zn", "8a", 0.125, 0.125, 0.125], ["Cr", "16d", 0.5, 0.5, 0.5], ["S", "32e", 0.2599, 0.2599, 0.2599]], "relaxed_in": "PBEsol", "starting_structure": "a measured one from the Crystallography Open Database"}, "notes_on_the_results": {"notes": ["Elastic constants in GPa (atoms relaxed under strains of about 1%, averaged over magnetic domains): C₁₁ = 143, C₁₂ = 73.6, C₄₄ = 43.1.", "A polycrystal, by Hill's mean: bulk modulus 96.7 GPa, shear modulus 39.5 GPa, Young's modulus 104 GPa, Poisson's ratio 0.32."]}, "run_times": {"this_calculation": ["Our DFT code, PBEsol relaxation in a fixed cell for the elastic constants, 5 runs (28 atoms, 108 k-points, spin-polarised): from 28 s (1 step) to 4.1 min (7 steps) on 16 vCPUs, summing to 10 min."]}}